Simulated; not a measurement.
{"formula": "Ba3AcMn2O8", "space_group": "Amm2", "property": "magnetic ordering temperature, exchange couplings and magnons", "method": {"name": "r²SCAN linear response, with a classical Monte Carlo", "program": "The DFT code and UppASD 6.0.2"}, "notes": ["These values belong to the calculated collinear order, which may well not be the real one, and another order would have others.", "The spins are turned slightly, with all the electrons free to relax, and the energy is mapped on E = −Σ J e·e over pairs of unit vectors, so a positive J favours parallel spins.", "The response leaves out the U with which the crystal was relaxed.", "The Curie–Weiss temperature is much rougher than an ordering temperature, and can have the wrong sign where couplings compete.", "A coupling's neighbours are the number of such pairs that an atom of its first site has, on average.", "An element's sites are numbered as they come in the structure.", "The values leave out spin–orbit coupling.", "The remaining notes are on the crystal's structure and ground state.", "r²SCAN+U can choose the wrong magnetic order, or give one to a crystal that really has none."], "caution": "Some of these results are doubtful; see the notes after them.", "structure": {"cell": {"a": 5.658, "b": 5.657, "c": 12.977}, "sites": [["Ba", "2a", 0, 0, 0], ["Ba", "2a", 0, 0, 0.2854], ["Ba", "2b", 0.5, 0, 0.4947], ["Mn", "2a", 0, 0, 0.6397], ["Mn", "2b", 0.5, 0, 0.1386], ["Ac", "2b", 0.5, 0, 0.7765], ["O", "2a", 0, 0, 0.4927], ["O", "2a", 0, 0, 0.7927], ["O", "2b", 0.5, 0, 0.2896], ["O", "2b", 0.5, 0, 0.9816], ["O", "8f", 0.2569, 0.2451, 0.6442]], "relaxed_in": "r²SCAN+U (U = 1.7 eV on Mn)", "starting_structure": "a guess, made by putting other elements into another crystal's structure, and relaxing or resizing it with learned potentials"}, "values": {"curie_temperature_K": 293, "mean_field_temperature_K": 470, "curie_weiss_temperature_K": 470, "model_keeps_the_order": true, "magnon_bandwidth_meV": 111, "spin_wave_stiffness_meV_Å2": 140, "exchange_stiffness_pJ_per_m": 1.9, "mean_spins_with_what_they_induce_μB": {"Mn1": 3.5, "Mn2": 3.5}, "chief_couplings": [{"pair": "Mn1–Mn2", "distance_Å": 4.0, "neighbours": 4, "J_meV": 23.6}, {"pair": "Mn2–Mn2", "distance_Å": 7.08, "neighbours": 4, "J_meV": 0.27}, {"pair": "Mn2–Mn2", "distance_Å": 8.0, "neighbours": 4, "J_meV": 5.9}, {"pair": "Mn1–Mn1", "distance_Å": 8.0, "neighbours": 4, "J_meV": 5.4}]}, "ground_state": {"method": "r²SCAN+U", "program": "dft", "energy_above_hull_meV_per_atom": 0, "magnetic_order": "ferromagnetic", "kind_of_order_is_decided_in_this_method": false}, "notes_on_the_results": {"notes": ["An oxide or a halide without a gap is often a false metal, whose couplings can be far from the real crystal's.", "In this calculation it is a metal.", "All of one atom's couplings add up to: Mn1 +120, Mn2 +123 meV. The model fades them out between 12 and 24 Å, and each sum is of the faded ones, though the chief couplings are given whole.", "In the model this order is stable against every small turn, so no spiral, canting or other order lies lower.", "In one direction its order has next to no stiffness, since its layers or chains are hardly coupled or since couplings cancel, and a lone layer or chain of such spins never quite orders. So the Monte Carlo's figure is only an estimate: the temperature at which the order spreads across the finite sample that was simulated, or across one of its layers. Whether and where the real crystal orders would depend on its anisotropy and on quantum fluctuations, which are left out.", "The magnons are from linear spin-wave theory without anisotropy. Their stiffness is the geometric mean of three principal values that run from 14 to 450 meV Å². The higher magnons would be broadened by the electrons' spin flips.", "The response is on a k-mesh of 540 points, with a smearing of 0.1 eV.", "A metal's distant couplings converge slowly. In our test on 142 metals of up to 16 atoms, by the force theorem, a k-mesh 1.5 times as fine, with the couplings faded out by 36 Å, changed the mean-field temperature by a median 1%. It changed those stiffnesses and magnon speeds that we would give as values by a median 3%, and one in ten by over 14%, and it reversed the order's stability against small turns in 9 of the metals.", "The remaining notes are on the crystal's structure and ground state.", "The magnetic order is undecided, since the lowest states are too close to rank with confidence.", "The crystal comes out as a metal with its U, which suits insulators: a U favours moments, and an order of charges or orbitals that would open a gap can be missed."]}, "run_times": {"this_property": ["r²SCAN single point (14 atoms, 96 k-points, spin-polarised, light settings): 1.9 min on 4 vCPUs (Intel Xeon).", "r²SCAN single point with exchange couplings (14 atoms, 540 k-points, spin-polarised): 4.8 min on 16 vCPUs (Intel Xeon).", "UppASD, classical Heisenberg Monte Carlo temperature scan with the model's ground state and spin waves (2 spins and 558 couplings per cell, supercells of some thousands of spins): 5.2 min on 2 vCPUs (Intel Xeon).", "Together these used 95 vCPU-minutes."]}}